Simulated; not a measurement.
{"formula": "MnGe2Br6", "space_group": "C2/m", "property": "effective masses", "method": {"name": "r²SCAN+U+rVV10 without spin–orbit coupling or phonons, as the bare bands' conductivity masses, averaged over each edge's carriers at 300 K", "program": "The DFT code and BoltzTraP2 26.3.1", "known_error": "We have no test on magnets, whose masses depend strongly on the functional and the U."}, "notes": ["A carrier's mass is the harmonic mean over directions.", "The distance to the next band is the least at one k-point, among the states within 0.1 eV of the edge.", "The moments are held in their order, which a real crystal may have lost at 300 K. Another order, even of nearly the same energy, can halve or double a heavy mass.", "These masses can depend strongly on the U, and with the same U two codes differed by a quarter in one of our tests. Real carriers in such a crystal may hop as small polarons, which are left out.", "The remaining notes are on the crystal's structure and ground state.", "In our tests on five chlorides and bromides, the gap in r²SCAN with a U was up to 1.5 eV too narrow.", "r²SCAN+U+rVV10 can choose the wrong magnetic order, or give one to a crystal that really has none."], "caution": "The crystal's structure or ground state is in some doubt; see the notes after the results.", "structure": {"cell": {"a": 14.374, "b": 3.943, "c": 9.301, "beta": 103.81}, "sites": [["Mn", "2a", 0, 0, 0], ["Ge", "4i", 0.3335, 0, 0.6691], ["Br", "4i", 0.0229, 0, 0.2948], ["Br", "4i", 0.3063, 0, 0.3532], ["Br", "4i", 0.3663, 0, 0.9737]], "relaxed_in": "r²SCAN+U+rVV10 (U = 1.7 eV on Mn)", "starting_structure": "a calculated one from the Alexandria database"}, "values": {"electron_mass_mₑ": 0.5, "electron_masses_by_direction_mₑ": {"along b": 0.3, "at 21° from [101]": 0.43, "at 4° from [10−1]": 2.4}, "electron_mass_within_layers_mₑ": 0.36, "electron_density_of_states_mass_mₑ": 0.63, "effective_density_of_conduction_states_at_300_K_per_cm3": 1.2e+19, "distance_to_the_next_conduction_band_of_its_spin_eV": 0.04, "hole_mass_mₑ": 1.3, "hole_masses_by_direction_mₑ": {"at 14° from the normal to the bc plane": 0.72, "along b": 1.7, "at 14° from c": 2.9}, "hole_mass_within_layers_mₑ": 1.2, "hole_density_of_states_mass_mₑ": 2.3, "effective_density_of_valence_states_at_300_K_per_cm3": 9e+19, "distance_to_the_next_valence_band_of_its_spin_eV": 0.04}, "ground_state": {"method": "r²SCAN+U+rVV10", "program": "dft", "energy_above_hull_meV_per_atom": 12, "magnetic_order": "antiferromagnetic", "kind_of_order_is_decided_in_this_method": false}, "notes_on_the_results": {"notes": ["The magnetic cell is twice as large as the crystal's primitive cell. That folds the bands, so the next band can be the same one, brought from another wavevector.", "The remaining notes are on the crystal's structure and ground state.", "The magnetic order is undecided, since the lowest states are too close to rank with confidence."]}, "run_times": {"this_property": ["r²SCAN+U+rVV10 single point with band energies, 7 runs (18 atoms, 75 k-points, spin-polarised): from 7 s (bands at 1 k-point) to 2.3 min (bands at 260 k-points) on 16 vCPUs, summing to 6.8 min.", "BoltzTraP2, band interpolation and Boltzmann transport (18 atoms, 14 bands, 789 irreducible k-points): 35 s on 4 vCPUs (AMD EPYC).", "Together these used 1.9 vCPU-hours."]}}